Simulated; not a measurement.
{"series": "added X (10.1 per nm², or 1 for each (1×1) cell of the unreconstructed face), on bare Mo(100)", "what_changes": "the halogen X", "about": "These values are gathered from the members' own records, and the series may have further members that aren't given here. A pair of members is compared in the methods that have both. The methods disagree on it if two put it in opposite orders, each by more than any stated margin, and it's otherwise too close to tell if one is within that margin. Signs are counted likewise. A percentage is null where the mean size is within the margin. Agreement between methods doesn't show that they're right.", "quantities": [{"quantity": "the mean energy of 1/2 X₂(g) → X(surface), in eV", "methods_and_checks": ["r²SCAN+rVV10, on the lowest structures that a search on learned potentials and DFT's relaxations found. A mean or a change counts from the starting surface. RPBE and rev-vdW-DF2 are single points on the r²SCAN+rVV10 structures and lattice, and of those only rev-vdW-DF2 has dispersion. The cell keeps the untreated lattice, so a modified layer can be strained. Energies have no zero-point, thermal or spin–orbit terms, and none is a barrier. Against measurements, r²SCAN+rVV10 overbound atoms on metals by a mean 12% of their bonds (28% for halogens), where RPBE erred by 5%, and its shifts of levels were off by 38%. Both missed our marks."], "members": [{"member": "F", "note": "The added atoms lie on the surface, and break none of its back bonds. Its own record lists a doubt.", "r²SCAN+rVV10": -4.55, "RPBE": -3.94, "rev-vdW-DF2": -4.29}, {"member": "Cl", "note": "The added atoms lie on the surface, and break none of its back bonds. Its own record lists a doubt.", "r²SCAN+rVV10": -3.05, "RPBE": -2.28, "rev-vdW-DF2": -2.83}, {"member": "Br", "note": "The added atoms lie on the surface, and break none of its back bonds. New bonds among the surface's own atoms: 2 Mo–Mo. Its own record lists a doubt.", "r²SCAN+rVV10": -2.65, "RPBE": -1.79, "rev-vdW-DF2": -2.42}], "agreement": {"margin": 0.03, "all methods": {"on_each_member's_sign": {"agree": 3, "disagree": 0}, "on_each_pair's_order": {"agree": 3, "disagree": 0}}, "RPBE against r²SCAN+rVV10": {"on_each_member's_sign": {"agree": 3, "disagree": 0}, "on_each_pair's_order": {"agree": 3, "disagree": 0}, "mean_difference": 0.747, "mean_absolute_difference_as_percent_of_the_mean_size": 21.9, "mean_absolute_difference_in_changes_between_members_as_percent_of_their_mean_size": 13.2}, "rev-vdW-DF2 against r²SCAN+rVV10": {"on_each_member's_sign": {"agree": 3, "disagree": 0}, "on_each_pair's_order": {"agree": 3, "disagree": 0}, "mean_difference": 0.237, "mean_absolute_difference_as_percent_of_the_mean_size": 6.9, "mean_absolute_difference_in_changes_between_members_as_percent_of_their_mean_size": 2.1}}}, {"quantity": "the change of the work function, in eV", "methods_and_checks": ["r²SCAN+rVV10, on the lowest structures that a search on learned potentials and DFT's relaxations found. A mean or a change counts from the starting surface. RPBE and rev-vdW-DF2 are single points on the r²SCAN+rVV10 structures and lattice, and of those only rev-vdW-DF2 has dispersion. The cell keeps the untreated lattice, so a modified layer can be strained. Energies have no zero-point, thermal or spin–orbit terms, and none is a barrier. Against measurements, r²SCAN+rVV10 overbound atoms on metals by a mean 12% of their bonds (28% for halogens), where RPBE erred by 5%, and its shifts of levels were off by 38%. Both missed our marks."], "members": [{"member": "F", "note": "Its own record lists a doubt.", "r²SCAN+rVV10": 1.73, "RPBE": 1.69, "rev-vdW-DF2": 1.63}, {"member": "Cl", "note": "Its own record lists a doubt.", "r²SCAN+rVV10": 1.08, "RPBE": 1.07, "rev-vdW-DF2": 0.93}, {"member": "Br", "note": "Its own record lists a doubt.", "r²SCAN+rVV10": 0.62, "RPBE": 0.54, "rev-vdW-DF2": 0.42}], "agreement": {"margin": 0.03, "all methods": {"on_each_member's_sign": {"agree": 3, "disagree": 0}, "on_each_pair's_order": {"agree": 3, "disagree": 0}}, "RPBE against r²SCAN+rVV10": {"on_each_member's_sign": {"agree": 3, "disagree": 0}, "on_each_pair's_order": {"agree": 3, "disagree": 0}, "mean_difference": -0.0433, "mean_absolute_difference_as_percent_of_the_mean_size": 3.8, "mean_absolute_difference_in_changes_between_members_as_percent_of_their_mean_size": 6.3}, "rev-vdW-DF2 against r²SCAN+rVV10": {"on_each_member's_sign": {"agree": 3, "disagree": 0}, "on_each_pair's_order": {"agree": 3, "disagree": 0}, "mean_difference": -0.15, "mean_absolute_difference_as_percent_of_the_mean_size": 13.1, "mean_absolute_difference_in_changes_between_members_as_percent_of_their_mean_size": 9.0}}}, {"quantity": "the energy to take off Mo(g), in eV", "methods_and_checks": ["r²SCAN+rVV10. Each value is one local removal from the lowest structure that a search found, with ligands from within 5 Å. What stays behind was only relaxed, so a value is an upper bound, and can jump by several eV between members with the atom that was within reach and how well its hole heals. All the methods share those structures, so their agreement doesn't make such a jump a trend in etching. None has been checked against a measurement. RPBE and rev-vdW-DF2 are single points on the r²SCAN+rVV10 structures and lattice, and of those only rev-vdW-DF2 has dispersion. The cell keeps the untreated lattice, so a modified layer can be strained. Energies have no zero-point, thermal or spin–orbit terms, and none is a barrier."], "members": [{"member": "F", "note": "Bonds cut: 4 Mo–Mo and 2 Mo–F. Its own record lists a doubt.", "r²SCAN+rVV10": 7.46, "RPBE": 6.69, "rev-vdW-DF2": 8.11}, {"member": "Cl", "note": "Bonds cut: 4 Mo–Mo and 2 Mo–Cl. With the rest in its lowest known form it would be 6.25 eV in r²SCAN+rVV10, by a run with a doubt. Its own record lists a doubt.", "r²SCAN+rVV10": 6.61, "RPBE": 6.28, "rev-vdW-DF2": 7.46}, {"member": "Br", "note": "Bonds cut: 5 Mo–Mo and 3 Mo–Br. Its own record lists a doubt.", "r²SCAN+rVV10": 6.04, "RPBE": 5.63, "rev-vdW-DF2": 6.85}], "agreement": {"margin": 0.03, "all methods": {"on_each_member's_sign": {"agree": 3, "disagree": 0}, "on_each_pair's_order": {"agree": 3, "disagree": 0}}, "RPBE against r²SCAN+rVV10": {"on_each_member's_sign": {"agree": 3, "disagree": 0}, "on_each_pair's_order": {"agree": 3, "disagree": 0}, "mean_difference": -0.503, "mean_absolute_difference_as_percent_of_the_mean_size": 7.5, "mean_absolute_difference_in_changes_between_members_as_percent_of_their_mean_size": 31.0}, "rev-vdW-DF2 against r²SCAN+rVV10": {"on_each_member's_sign": {"agree": 3, "disagree": 0}, "on_each_pair's_order": {"agree": 3, "disagree": 0}, "mean_difference": 0.77, "mean_absolute_difference_as_percent_of_the_mean_size": 11.5, "mean_absolute_difference_in_changes_between_members_as_percent_of_their_mean_size": 14.1}}}, {"quantity": "the energy to take off MoX₄(g), in eV", "methods_and_checks": ["r²SCAN+rVV10. Each value is one local removal from the lowest structure that a search found, with ligands from within 5 Å. What stays behind was only relaxed, so a value is an upper bound, and can jump by several eV between members with the atom that was within reach and how well its hole heals. All the methods share those structures, so their agreement doesn't make such a jump a trend in etching. None has been checked against a measurement. RPBE and rev-vdW-DF2 are single points on the r²SCAN+rVV10 structures and lattice, and of those only rev-vdW-DF2 has dispersion. The cell keeps the untreated lattice, so a modified layer can be strained. Energies have no zero-point, thermal or spin–orbit terms, and none is a barrier."], "members": [{"member": "F", "note": "Bonds cut: 6 Mo–F and 4 Mo–Mo. It had 2 of its 4 ligands, and took 2 from other atoms. Its own record lists a doubt.", "r²SCAN+rVV10": 6.95, "RPBE": 4.71, "rev-vdW-DF2": 6.65}, {"member": "Cl", "note": "Bonds cut: 4 Mo–Mo and 6 Mo–Cl. It had 2 of its 4 ligands, and took 2 from other atoms. Its own record lists a doubt.", "r²SCAN+rVV10": 6.67, "RPBE": 3.47, "rev-vdW-DF2": 6.66}, {"member": "Br", "note": "Bonds cut: 5 Mo–Mo and 9 Mo–Br. It had 3 of its 4 ligands, and took 1 from other atoms. With the rest in its lowest known form it would be 5.30 eV in r²SCAN+rVV10, by a run with a doubt. Its own record lists a doubt.", "r²SCAN+rVV10": 5.57, "RPBE": 1.85, "rev-vdW-DF2": 5.51}], "agreement": {"margin": 0.03, "all methods": {"on_each_member's_sign": {"agree": 3, "disagree": 0}, "on_each_pair's_order": {"agree": 2, "disagree": 0, "too_close_to_tell": 1}}, "RPBE against r²SCAN+rVV10": {"on_each_member's_sign": {"agree": 3, "disagree": 0}, "on_each_pair's_order": {"agree": 3, "disagree": 0}, "mean_difference": -3.05, "mean_absolute_difference_as_percent_of_the_mean_size": 47.7, "mean_absolute_difference_in_changes_between_members_as_percent_of_their_mean_size": 107.2}, "rev-vdW-DF2 against r²SCAN+rVV10": {"on_each_member's_sign": {"agree": 3, "disagree": 0}, "on_each_pair's_order": {"agree": 2, "disagree": 0, "too_close_to_tell": 1}, "mean_difference": -0.123, "mean_absolute_difference_as_percent_of_the_mean_size": 1.9, "mean_absolute_difference_in_changes_between_members_as_percent_of_their_mean_size": 21.0}}}, {"quantity": "the energy to take off MoX₅(g), in eV", "methods_and_checks": ["r²SCAN+rVV10. Each value is one local removal from the lowest structure that a search found, with ligands from within 5 Å. What stays behind was only relaxed, so a value is an upper bound, and can jump by several eV between members with the atom that was within reach and how well its hole heals. All the methods share those structures, so their agreement doesn't make such a jump a trend in etching. None has been checked against a measurement. RPBE and rev-vdW-DF2 are single points on the r²SCAN+rVV10 structures and lattice, and of those only rev-vdW-DF2 has dispersion. The cell keeps the untreated lattice, so a modified layer can be strained. Energies have no zero-point, thermal or spin–orbit terms, and none is a barrier."], "members": [{"member": "Cl", "note": "Bonds cut: 4 Mo–Mo and 8 Mo–Cl. It had 2 of its 5 ligands, and took 3 from other atoms. Its own record lists a doubt.", "r²SCAN+rVV10": 9.16, "RPBE": 5.36, "rev-vdW-DF2": 8.7}, {"member": "Br", "note": "Bonds cut: 5 Mo–Mo and 13 Mo–Br. It had 3 of its 5 ligands, but by the net change it left 1 of those behind, and took 3 from other atoms. Its own record lists a doubt.", "r²SCAN+rVV10": 7.95, "RPBE": 3.72, "rev-vdW-DF2": 7.45}], "agreement": {"margin": 0.03, "all methods": {"on_each_member's_sign": {"agree": 2, "disagree": 0}, "on_each_pair's_order": {"agree": 1, "disagree": 0}}, "RPBE against r²SCAN+rVV10": {"on_each_member's_sign": {"agree": 2, "disagree": 0}, "on_each_pair's_order": {"agree": 1, "disagree": 0}, "mean_difference": -4.02, "mean_absolute_difference_as_percent_of_the_mean_size": 46.9, "mean_absolute_difference_in_changes_between_members_as_percent_of_their_mean_size": 35.5}, "rev-vdW-DF2 against r²SCAN+rVV10": {"on_each_member's_sign": {"agree": 2, "disagree": 0}, "on_each_pair's_order": {"agree": 1, "disagree": 0}, "mean_difference": -0.48, "mean_absolute_difference_as_percent_of_the_mean_size": 5.6, "mean_absolute_difference_in_changes_between_members_as_percent_of_their_mean_size": 3.3}}}]}